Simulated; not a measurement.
{"formula": "PdAu4In", "space_group": "C2/m", "property": "plasma frequency and Fermi velocity", "method": {"name": "r²SCAN", "program": "The DFT code and BoltzTraP2 26.3.1", "known_error": "In our tests on 28 metals, its plasma frequencies missed the measured ones by 13% in the median and were mostly too high, most of all in the magnets Fe and FeSn, at 1.7 and 2.6 times the measured."}, "notes": ["BoltzTraP2 interpolated the bands from 11822 irreducible k-points. The sums over the Fermi surface are at 300 K, without spin–orbit coupling. The plasma frequency is Drude's, unscreened. All electrons are taken to have one mean free path λ, which isn't calculated. Correlations that make electrons heavier are left out."], "structure": {"cell": {"a": 9.467, "b": 4.169, "c": 5.734, "beta": 111.51}, "sites": [["Pd", "2a", 0, 0, 0], ["Au", "4i", 0.3343, 0, 0.6695], ["Au", "4i", 0.3351, 0, 0.1628], ["In", "2c", 0, 0, 0.5]], "relaxed_in": "r²SCAN", "starting_structure": "a calculated one from the Alexandria database"}, "values": {"plasma_frequency_eV": 6.61, "rms_fermi_velocity_1e5_m_per_s": 9.74, "resistivity_times_mean_free_path_1e-16_ohm_m2": 11.9, "lowest_plasma_frequency_eV": 6.2, "highest_plasma_frequency_eV": 7.23, "resistivity_times_mean_free_path_along_best_axis_1e-16_ohm_m2": 10.3, "resistivity_times_mean_free_path_along_worst_axis_1e-16_ohm_m2": 13.6}, "ground_state": {"method": "r²SCAN", "program": "dft", "energy_above_hull_meV_per_atom": 20, "magnetic_order": "none"}, "notes_on_the_results": {"notes": ["The plasma frequency is 7.23 eV at 9° from a, 6.34 along b and 6.20 at 9° from the normal to the ab plane, with a root mean square of 6.61. On their own k-mesh, these sums have 0.31 states per eV and atom at the Fermi level.", "The resistivity times λ is 10.3 × 10⁻¹⁶ Ω m² at 3° from a, 12.1 along b and 13.6 at 3° from the normal to the ab plane, with a harmonic mean of 11.9."]}, "run_times": {"this_property": ["r²SCAN single point with band energies, 18 runs (6 atoms, 480 k-points): from 7 s (bands at 320 k-points) to 20 s (bands at 1,478 k-points) on 16 vCPUs (AMD EPYC), summing to 4.5 min.", "BoltzTraP2, band interpolation and Boltzmann transport, 3 runs (6 atoms, 5 bands): from 9 s (216 irreducible k-points) to 14 s (1,513 irreducible k-points) on 4 vCPUs (AMD EPYC), summing to 34 s.", "BoltzTraP2, band interpolation and Boltzmann transport, 2 runs (6 atoms, 5 bands): 43 s (4,237 irreducible k-points) and 9.1 min (11,822 irreducible k-points) on 32 vCPUs (AMD EPYC).", "Together these used 6.4 vCPU-hours."]}}